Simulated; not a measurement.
{"formula": "Sr2MnNbO6", "space_group": "I4/m", "property": "magnetocrystalline anisotropy and orbital moments", "method": {"name": "r²SCAN with spin–orbit coupling, by second variation with a local stand-in for r²SCAN's exchange–correlation kernel in the spins' response", "program": "dft", "known_error": "On insulators with first-row d³ or high-spin d⁵ ions in our tests, it missed the measured anisotropy by up to 0.35 meV per magnetic atom."}, "notes": ["These values belong to the calculated collinear order, which may well not be the real one, and another order would have others.", "The finest k-mesh has 1,568 points, with 141 empty bands and a smearing of 0.1 eV.", "In the calculated order, spins are opposed in half of the Mn–Mn pairs at 5.58 Å and in all at 5.68 Å. The real crystal's pattern can be another.", "An element's sites are numbered as they come in the structure.", "The remaining notes are on the crystal's structure and ground state.", "In our tests on oxides, the gap in r²SCAN with a U missed measured ones by 0.5 eV on average, and was about as often too wide as too narrow.", "r²SCAN+U can choose the wrong magnetic order, or give one to a crystal that really has none."], "caution": "Some of these results are doubtful; see the notes after them.", "structure": {"cell": {"a": 5.675, "c": 7.766}, "sites": [["Sr", "4d", 0, 0.5, 0.25], ["Mn", "2a", 0, 0, 0], ["Nb", "2b", 0, 0, 0.5], ["O", "4e", 0, 0, 0.243], ["O", "8h", 0.223, 0.2899, 0]], "relaxed_in": "r²SCAN+U (U = 1.7 eV on Mn)", "starting_structure": "a calculated one from the Materials Project"}, "values": {"anisotropy_constant_MJ_per_m3": null}, "ground_state": {"method": "r²SCAN+U", "program": "dft", "energy_above_hull_meV_per_atom": 9, "magnetic_order": "antiferromagnetic"}, "notes_on_the_results": {"notes": ["None of the figures below is given as a value, since r²SCAN loses the gap that the crystal has in its ground state.", "Spin–orbit coupling is added to the collinear state by second variation. In r²SCAN the spin moments within atomic spheres are Mn ±3.20, O2 ±0.03 μB. This calculation leaves out the U, so its moments and gap differ from the ground state's.", "The spins come out lying in the plane at right angles to c. Along c they cost 0.89 meV per magnetic atom more, so K = −1.14 MJ/m³, to within about 0.01 from the k-points and their smearing. The order has less symmetry than the crystal, and this is for the domain whose spins are reversed by the shortest step along [1 −1 1] and kept by that along [111].", "Orbital moments within atomic spheres, in second variation, with the spins along c and then along [0.96 1 0], and positive where parallel to the atom's spin: Mn 0.003 and −0.020 μB.", "The remaining notes are on the crystal's structure and ground state.", "The crystal lies 9 meV per atom above another structure of this formula, one from the Materials Project in space group P2_1/m."]}, "run_times": {"this_property": ["r²SCAN single point with force-theorem magnetic anisotropy, 3 runs (20 atoms, spin-polarised): from 47 s (75 k-points) to 5.3 min (196 k-points, 1,568-point k-mesh for the non-self-consistent bands) on 16 vCPUs (AMD EPYC), summing to 7.7 min.", "pymatgen, Ewald sums of magnetic dipoles: 1 s on 4 vCPUs (AMD EPYC).", "Together these used 2.0 vCPU-hours."]}}